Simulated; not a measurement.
{"formula": "C12H14Br2I4N2Pb", "space_group": "P2_1/c", "property": "band gap under pressure", "method": {"name": "r²SCAN+rVV10, from cells of slightly less and more volume with the shape and atoms relaxed, at 0 K", "program": "dft", "known_error": "In our tests of r²SCAN on nine mostly stiff crystals without moments, the gap's dE/d ln V was on average 1.0 eV from the measured one and its dE/dP 7 meV per GPa, though a soft crystal's error per GPa can be many times that."}, "notes": ["Its molecules, chains or layers are only weakly bound to one another, so the modulus, and any slope per GPa, is rough.", "The slopes leave out spin–orbit coupling, which can change them.", "The remaining notes are on the crystal's structure and ground state.", "Without spin–orbit coupling, the gap in r²SCAN+rVV10 of a halide of Tl or Pb is typically about 10% too narrow.", "With spin–orbit coupling a gap in r²SCAN+rVV10 is usually too narrow, so it needn't be nearer the real one than the gap without."], "caution": "Some of these results are doubtful; see the notes after them.", "values": {"gap_slope_with_pressure_meV_per_GPa": -42.7, "gap_slope_with_log_volume_eV": 0.49, "least_direct_gap_slope_with_log_volume_eV": 0.48, "hydrostatic_bulk_modulus_GPa": 11.5}, "structure": {"cell": {"a": 15.439, "b": 8.04, "c": 9.081, "beta": 99.83}, "sites": [["N", "4e", 0.1817, 0.0046, 0.4656], ["H", "4e", 0.1324, 0.5625, 0.0023], ["H", "4e", 0.1698, 0.1297, 0.4839], ["H", "4e", 0.1775, 0.5103, 0.8516], ["H", "4e", 0.2361, 0.0347, 0.7585], ["H", "4e", 0.3164, 0.6203, 0.8493], ["H", "4e", 0.386, 0.5174, 0.3957], ["H", "4e", 0.4669, 0.6745, 0.9873], ["Pb", "2a", 0, 0, 0], ["C", "4e", 0.2689, 0.5395, 0.0467], ["C", "4e", 0.2865, 0.5119, 0.1995], ["C", "4e", 0.3317, 0.5997, 0.9689], ["C", "4e", 0.3706, 0.5415, 0.2768], ["C", "4e", 0.4161, 0.6297, 0.046], ["C", "4e", 0.4345, 0.5979, 0.1982], ["I", "4e", 0.0394, 0.6712, 0.1977], ["I", "4e", 0.2052, 0.0758, 0.0805], ["Br", "4e", 0.4477, 0.1231, 0.2011]], "relaxed_in": "r²SCAN+rVV10", "starting_structure": "a measured one from the Crystallography Open Database"}, "ground_state": {"method": "r²SCAN+rVV10", "program": "dft", "energy_above_hull_meV_per_atom": 166, "band_gap_eV": 2.52, "band_gap_with_spin_orbit_eV": 1.81, "magnetic_order": "none"}, "notes_on_the_results": {"notes": ["With 2% less and more volume (steps of 0.02 in ln V), and the shape and atoms relaxed, the pressure changes by +0.24 and −0.22 GPa, which is a bulk modulus of 11.5 GPa. Each 1% of volume changes a by 0.17%, b by 0.80% and c by 0.02%, and the angles too.", "The r²SCAN+rVV10 gap changes by −9 meV when squeezed and by +11 meV when stretched, so dE/d ln V is 0.49 eV and dE/dP is −42.7 meV per GPa.", "The gap stays direct, so the least direct gap has nearly the same slope.", "A slope of under 1 eV in the volume is within the method's error, so even its sign is unsure.", "The remaining notes are on the crystal's structure and ground state.", "The ground state's band edges weren't searched for again with spin–orbit coupling, so its gap with that may be too wide."]}, "run_times": {"this_property": ["r²SCAN+rVV10 relaxation in a fixed cell, 9 runs (70 atoms, 36 k-points): from 20 s (1 step) to 2.0 min (8 steps) on 16 vCPUs, summing to 7.8 min.", "r²SCAN+rVV10 single point with band energies, 3 runs (70 atoms, 12 k-points, bands at 32 k-points): 17 to 22 s each on 16 vCPUs (AMD EPYC), summing to 59 s.", "Together these used 2.3 vCPU-hours."]}}